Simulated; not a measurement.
{"formula": "FeCr(PO4)2", "space_group": "R3", "property": "Bader charges", "method": {"name": "r²SCAN+U (U = 2.5 eV on Fe and 1 eV on Cr), with Bader's analysis of the density", "program": "our DFT code", "known_error": "In our tests on over 100 crystals, our DFT code's and VASP's mean charges of an element differed by 0.01 e in the median, and by about 0.3 e at most, in perchlorates, where our DFT code's match a calculation with all the electrons."}, "notes": ["A Bader charge is not an oxidation state: in a salt it's usually smaller, and in an alloy it also counts how the atoms share the space.", "Our own script averages the atoms' charges, and gives any maximum of the density on a bond between two like atoms of a non-metal or metalloid to those atoms.", "The remaining notes are on the crystal's structure and ground state.", "In our tests on oxides, the gap in r²SCAN with a U missed measured ones by 0.5 eV on average, and was about as often too wide as too narrow.", "r²SCAN+U can choose the wrong magnetic order, or give one to a crystal that really has none."], "structure": {"cell": {"a": 8.532, "c": 19.987}, "sites": [["Fe", "3a", 0, 0, 0], ["Fe", "3a", 0, 0, 0.2078], ["Fe", "3a", 0, 0, 0.5005], ["Cr", "3a", 0, 0, 0.3537], ["Cr", "3a", 0, 0, 0.7126], ["Cr", "3a", 0, 0, 0.8549], ["P", "9b", 0.0002, 0.7003, 0.1035], ["P", "9b", 0.0365, 0.3692, 0.2712], ["O", "9b", 0.0102, 0.2021, 0.6663], ["O", "9b", 0.0077, 0.1752, 0.283], ["O", "9b", 0.0097, 0.8038, 0.166], ["O", "9b", 0.0064, 0.8332, 0.7822], ["O", "9b", 0.14, 0.4591, 0.2081], ["O", "9b", 0.1397, 0.6802, 0.7081], ["O", "9b", 0.1668, 0.4897, 0.5922], ["O", "9b", 0.1663, 0.6745, 0.0915]], "relaxed_in": "r²SCAN+U (U = 2.5 eV on Fe and 1 eV on Cr)", "starting_structure": "a calculated one from the Materials Project"}, "values": {"mean_charges_e": {"Fe": 2.04, "Cr": 2.0, "P": 3.9, "O": -1.48}, "mean_basin_volumes_Å3": {"Fe": 7.5, "Cr": 8.4, "P": 2.8, "O": 14.7}}, "ground_state": {"method": "r²SCAN+U", "program": "our DFT code", "energy_above_hull_meV_per_atom": 44, "magnetic_order": "ferrimagnetic"}, "run_times": {"this_property": ["Our DFT code, r²SCAN+U single point with Bader charges (36 atoms, 128 k-points, spin-polarised): 63 s on 16 vCPUs (AMD EPYC)."]}}